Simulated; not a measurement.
{"material": "amorphous Nb₀.₇La₀.₃O₂.₂ on AlGaAs₂", "family": "amorphous insulators on silicon, germanium and other cubic channels", "design": {"channel": "AlGaAs2", "host": "Nb", "guest": "La", "share": 0.3, "nitrogen": 0}, "what": "one periodic stack of amorphous Nb₀.₇La₀.₃O₂.₂ and AlGaAs₂(001), with two interfaces", "formula": "Al24Ga24La12Nb28As40O100", "method": "A stack is periodic, with two abrupt interfaces on AlGaAs₂(001), and has no native oxide, interlayer, hydrogen or fixed charge. Both of the channel's faces end in Al and Ga. The insulator has just enough extra anions to take the electrons of the faces' cut bonds. The channel is an unstrained, ordered cell of eight atoms, and not a random alloy. The insulator was melted and quenched between the faces by the learned potential PET-MAD, with every mass set to 25 u, under restraints that keep the channel whole, its back bonds free of anions, the anions apart and the film unpolarised. Then r²SCAN relaxed it for up to about eight steps at one k-point, with the channel's inner planes held, and lined up the two sides by the potentials at their atoms. The insulator's edges are medians over 6 cells of the glass alone, which PET-MAD quenched and r²SCAN relaxed. They are from PBE0 with 1/ε∞ of exact exchange, in one snapshot of PET-MAD's zero-point and 300 K vibrations. The channel's edges are HSE06's at r²SCAN's lattice, with the valence edge raised as spin–orbit coupling raises r²SCAN's. The code is our DFT code, but for the channel's lattice and spin–orbit shift and the glass's ε∞, which are VASP's.", "check_against_measurements": {"summary": "This method failed its check, against internal photoemission from one group on 12 channels and photoemission from seven groups on silicon. Between channels, a change in the insulator's conduction edge over the channel's valence edge was 0.68 eV off (root mean square), where 0.5 was allowed and predicting no change gives 0.70. A change of insulator was 0.69 eV off for electrons, against 0.64, and 0.87 for holes, against 0.92. Without silica, both were about twice as far off as predicting no change. Against internal photoemission, the conduction edges of insulators other than silica lay 0.5 eV too low on silicon, on average, and 0.5 eV too high on germanium. Barriers for holes were 0.7 eV too high on average, and Al₂O₃'s and HfO₂'s on silicon 0.9 to 2.3 eV too high. Nine of the alloy channels weren't compared, SiGe among them. The channel's gap, which the barrier for electrons subtracts, is unchecked, as are the density, the permittivity and the bonds.", "properties": {}}, "caveats": ["The potential feels no long-range field, and it sets where the ions near the interface end up, and so the interface's dipole. Melting eight pairs again in r²SCAN moved their mean barriers by up to 0.7 eV, and the standard errors leave that out.", "A stack has a gap if r²SCAN gives it over 0.3 eV at its one k-point. The others are averaged in, and the mean is unsound if they are the majority.", "By our own rule, a cell is partly crystallised if its cations' strongest Bragg peak is over half a perfect crystal's. Glassy ones have 0.15 to 0.4 of it, and some lie between.", "The hybrid's gaps of these glasses can miss those of real films by about 2 eV either way. Silica's is 9.9 eV against a measured 8.9 (Afanas'ev and Stesmans, 2000)."], "this_stack": {"electron_barrier_ev": 0.692, "hole_barrier_ev": 2.975, "r2scan_gap_at_one_k_point_ev": 1.741}, "mean_of_all_stacks": {"electron_barrier_ev": 0.365, "hole_barrier_ev": 3.302, "percent_with_a_gap": 100.0}, "partly_crystallised": false, "strongest_bragg_peak_of_the_cations": 0.245, "mean_atom_of_the_channel_faces": {"bonds_to_insulator_anions": 2.0, "bonds_to_insulator_cations": 0.0, "bonds_along_the_face": 0.0, "share_with_under_four_bonds": 0.062}, "largest_force_left_ev_angstrom": 0.44, "quench_ps": 14.1, "structure_from_learned_potential": {"lattice_angstrom": [[11.347, 0.0, 0.0], [0.0, 11.347, 0.0], [0.0, 0.0, 34.776]], "sites_fractional": [["Al", 0.9716, 0.9731, 0.415], ["Ga", 0.269, 0.2733, 0.3942], ["Al", 0.0239, 0.5264, 0.4047], ["Ga", 0.2126, 0.746, 0.405], ["Al", 0.5108, 0.0325, 0.4125], ["Ga", 0.7262, 0.2306, 0.4093], ["Al", 0.4522, 0.4808, 0.4167], ["Ga", 0.7589, 0.7696, 0.4033], ["As", 0.1193, 0.3836, 0.3619], ["As", 0.3907, 0.1289, 0.3622], ["As", 0.1097, 0.8855, 0.3653], ["As", 0.3716, 0.6319, 0.3707], ["As", 0.6153, 0.3843, 0.3738], ["As", 0.8769, 0.125, 0.3718], ["As", 0.612, 0.8832, 0.3695], ["As", 0.8754, 0.6292, 0.3667], ["Al", 0.9959, 0.2474, 0.3267], ["Ga", 0.2519, 0.0027, 0.3263], ["Al", 0.9992, 0.7515, 0.3248], ["Ga", 0.2546, 0.5074, 0.3258], ["Al", 0.5104, 0.2592, 0.3254], ["Ga", 0.7494, 0.0015, 0.3285], ["Al", 0.4973, 0.7505, 0.3279], ["Ga", 0.7464, 0.4987, 0.3285], ["As", 0.1246, 0.125, 0.2855], ["As", 0.3754, 0.375, 0.2855], ["As", 0.1246, 0.625, 0.2855], ["As", 0.3754, 0.875, 0.2855], ["As", 0.6246, 0.125, 0.2855], ["As", 0.8754, 0.375, 0.2855], ["As", 0.6246, 0.625, 0.2855], ["As", 0.8754, 0.875, 0.2855], ["Al", 0.0, 0.0, 0.2447], ["Ga", 0.25, 0.25, 0.2447], ["Al", 0.0, 0.5, 0.2447], ["Ga", 0.25, 0.75, 0.2447], ["Al", 0.5, 0.0, 0.2447], ["Ga", 0.75, 0.25, 0.2447], ["Al", 0.5, 0.5, 0.2447], ["Ga", 0.75, 0.75, 0.2447], ["As", 0.1246, 0.375, 0.2039], ["As", 0.3754, 0.125, 0.2039], ["As", 0.1246, 0.875, 0.2039], ["As", 0.3754, 0.625, 0.2039], ["As", 0.6246, 0.375, 0.2039], ["As", 0.8754, 0.125, 0.2039], ["As", 0.6246, 0.875, 0.2039], ["As", 0.8754, 0.625, 0.2039], ["Al", 0.0, 0.25, 0.1631], ["Ga", 0.25, 0.0, 0.1631], ["Al", 0.0, 0.75, 0.1631], ["Ga", 0.25, 0.5, 0.1631], ["Al", 0.5, 0.25, 0.1631], ["Ga", 0.75, 0.0, 0.1631], ["Al", 0.5, 0.75, 0.1631], ["Ga", 0.75, 0.5, 0.1631], ["As", 0.1246, 0.125, 0.1224], ["As", 0.3754, 0.375, 0.1224], ["As", 0.1246, 0.625, 0.1224], ["As", 0.3754, 0.875, 0.1224], ["As", 0.6246, 0.125, 0.1224], ["As", 0.8754, 0.375, 0.1224], ["As", 0.6246, 0.625, 0.1224], ["As", 0.8754, 0.875, 0.1224], ["Al", 0.002, 0.9978, 0.0809], ["Ga", 0.2491, 0.2514, 0.0837], ["Al", 0.0015, 0.4999, 0.0812], ["Ga", 0.2452, 0.7538, 0.0786], ["Al", 0.5039, 0.9962, 0.0816], ["Ga", 0.7532, 0.2452, 0.0809], ["Al", 0.495, 0.5024, 0.0812], ["Ga", 0.7522, 0.7488, 0.0821], ["As", 0.1239, 0.3687, 0.0427], ["As", 0.3801, 0.1312, 0.0441], ["As", 0.1199, 0.8789, 0.0373], ["As", 0.3707, 0.6235, 0.0379], ["As", 0.6225, 0.371, 0.0407], ["As", 0.8729, 0.1164, 0.0397], ["As", 0.6198, 0.861, 0.0408], ["As", 0.8863, 0.6336, 0.0389], ["Al", 0.0248, 0.2214, 0.0021], ["Ga", 0.2381, 0.0319, 0.0031], ["Al", 0.9828, 0.7689, 0.9884], ["Ga", 0.261, 0.4734, 0.0006], ["Al", 0.469, 0.2749, 0.0017], ["Ga", 0.7589, 0.9717, 0.002], ["Al", 0.5185, 0.7206, 0.996], ["Ga", 0.7188, 0.5367, 0.0118], ["O", 0.4552, 0.7629, 0.953], ["O", 0.9784, 0.5278, 0.6646], ["La", 0.6123, 0.5863, 0.506], ["Nb", 0.067, 0.5894, 0.93], ["O", 0.1259, 0.6521, 0.5942], ["Nb", 0.5355, 0.3273, 0.7341], ["Nb", 0.193, 0.8214, 0.7363], ["O", 0.0721, 0.9451, 0.5355], ["O", 0.8475, 0.7301, 0.8698], ["O", 0.7782, 0.1543, 0.5566], ["O", 0.2943, 0.9592, 0.7514], ["Nb", 0.993, 0.059, 0.7146], ["O", 0.6972, 0.3394, 0.73], ["La", 0.252, 0.0669, 0.5611], ["O", 0.2652, 0.8289, 0.686], ["Nb", 0.1037, 0.8333, 0.4968], ["La", 0.2723, 0.8028, 0.9278], ["Nb", 0.2298, 0.0361, 0.4574], ["O", 0.9618, 0.1058, 0.8279], ["O", 0.8803, 0.9634, 0.5877], ["O", 0.4746, 0.4789, 0.7419], ["O", 0.3354, 0.3826, 0.4275], ["O", 0.6822, 0.1337, 0.8204], ["O", 0.1537, 0.0378, 0.6971], ["O", 0.9377, 0.7387, 0.6391], ["O", 0.6119, 0.1319, 0.4319], ["O", 0.5003, 0.2143, 0.9549], ["O", 0.7324, 0.756, 0.5272], ["Nb", 0.4072, 0.4145, 0.5693], ["O", 0.1759, 0.6976, 0.5139], ["Nb", 0.0506, 0.0136, 0.8778], ["Nb", 0.2692, 0.9673, 0.6533], ["Nb", 0.7828, 0.8334, 0.4864], ["O", 0.1066, 0.3341, 0.8172], ["O", 0.7162, 0.7146, 0.4529], ["O", 0.0593, 0.4258, 0.5136], ["O", 0.6468, 0.0144, 0.9648], ["O", 0.2514, 0.2479, 0.7072], ["La", 0.9332, 0.6859, 0.7109], ["Nb", 0.3866, 0.7928, 0.8159], ["O", 0.2166, 0.8384, 0.4499], ["O", 0.5408, 0.3464, 0.7959], ["O", 0.1105, 0.9354, 0.6273], ["O", 0.9358, 0.2945, 0.9684], ["O", 0.6116, 0.4382, 0.9179], ["O", 0.4934, 0.0385, 0.8928], ["O", 0.2331, 0.1369, 0.497], ["Nb", 0.9889, 0.5773, 0.6105], ["O", 0.7693, 0.4998, 0.8021], ["O", 0.472, 0.1692, 0.7487], ["O", 0.0593, 0.1462, 0.7582], ["O", 0.183, 0.0838, 0.8487], ["O", 0.3535, 0.9901, 0.9633], ["Nb", 0.8136, 0.4481, 0.7551], ["O", 0.8508, 0.8869, 0.4273], ["O", 0.8903, 0.964, 0.8965], ["O", 0.0525, 0.1546, 0.5735], ["O", 0.8012, 0.275, 0.894], ["La", 0.0692, 0.3558, 0.6792], ["Nb", 0.836, 0.822, 0.9175], ["O", 0.5651, 0.5335, 0.845], ["O", 0.1672, 0.492, 0.9576], ["O", 0.9805, 0.4608, 0.9039], ["O", 0.7899, 0.2635, 0.4594], ["O", 0.1505, 0.6619, 0.8943], ["O", 0.0357, 0.1781, 0.8992], ["O", 0.6215, 0.9281, 0.481], ["Nb", 0.3168, 0.1143, 0.7327], ["O", 0.1308, 0.6165, 0.4259], ["O", 0.2032, 0.1433, 0.42], ["O", 0.6254, 0.6198, 0.9799], ["O", 0.6806, 0.8149, 0.9186], ["O", 0.0428, 0.877, 0.7355], ["Nb", 0.9555, 0.8976, 0.6304], ["Nb", 0.9428, 0.3016, 0.9153], ["O", 0.4741, 0.7613, 0.5245], ["O", 0.534, 0.4039, 0.5378], ["O", 0.1339, 0.1351, 0.984], ["Nb", 0.5002, 0.0485, 0.9437], ["O", 0.2405, 0.3018, 0.5572], ["O", 0.7932, 0.4671, 0.5039], ["O", 0.4466, 0.9392, 0.8139], ["O", 0.249, 0.131, 0.6292], ["O", 0.3309, 0.9093, 0.6079], ["O", 0.2815, 0.179, 0.7865], ["La", 0.3053, 0.6994, 0.5713], ["O", 0.847, 0.0485, 0.7502], ["O", 0.9038, 0.9503, 0.6775], ["O", 0.918, 0.6847, 0.9437], ["O", 0.2892, 0.9169, 0.5124], ["O", 0.1182, 0.7195, 0.9677], ["O", 0.0423, 0.8782, 0.8413], ["O", 0.4291, 0.5449, 0.5985], ["Nb", 0.9554, 0.7419, 0.8277], ["O", 0.8422, 0.2879, 0.7888], ["O", 0.473, 0.548, 0.4606], ["La", 0.6597, 0.1297, 0.5011], ["O", 0.9499, 0.7817, 0.4891], ["O", 0.4865, 0.688, 0.7899], ["La", 0.2295, 0.5112, 0.4786], ["O", 0.4842, 0.0373, 0.5333], ["La", 0.5569, 0.6499, 0.9045], ["O", 0.4662, 0.2915, 0.8756], ["O", 0.9703, 0.4381, 0.4415], ["Nb", 0.4631, 0.3796, 0.9208], ["O", 0.0608, 0.9904, 0.4567], ["La", 0.1472, 0.5174, 0.7832], ["Nb", 0.4592, 0.9089, 0.5024], ["O", 0.7745, 0.5755, 0.7256], ["Nb", 0.1247, 0.1809, 0.8075], ["O", 0.3927, 0.5196, 0.912], ["La", 0.6873, 0.3648, 0.8477], ["O", 0.1315, 0.9466, 0.9157], ["O", 0.3305, 0.4985, 0.8128], ["O", 0.2419, 0.7647, 0.7893], ["O", 0.39, 0.7561, 0.8676], ["O", 0.3849, 0.3836, 0.9783], ["Nb", 0.0792, 0.3178, 0.5559], ["O", 0.3126, 0.5156, 0.5363], ["O", 0.9589, 0.1862, 0.6854], ["O", 0.8944, 0.7459, 0.7803], ["O", 0.8359, 0.0029, 0.5036], ["O", 0.1389, 0.6624, 0.7302], ["O", 0.9788, 0.4569, 0.7431], ["Nb", 0.8284, 0.1313, 0.7961], ["La", 0.464, 0.1378, 0.8267], ["Nb", 0.913, 0.0773, 0.5468], ["O", 0.4075, 0.9913, 0.4493], ["O", 0.249, 0.3806, 0.646], ["O", 0.0347, 0.4013, 0.5997], ["Nb", 0.4801, 0.5153, 0.799], ["O", 0.9569, 0.2361, 0.5172], ["O", 0.4288, 0.2763, 0.6041], ["O", 0.8688, 0.584, 0.5799], ["O", 0.4811, 0.3021, 0.6839], ["O", 0.8702, 0.8765, 0.9746], ["Nb", 0.346, 0.2566, 0.6511], ["O", 0.3839, 0.0629, 0.6823], ["O", 0.0435, 0.6084, 0.8268], ["Nb", 0.8995, 0.3697, 0.4843]]}, "structure_after_r2scan": {"lattice_angstrom": [[11.347, 0.0, 0.0], [0.0, 11.347, 0.0], [0.0, 0.0, 34.776]], "sites_fractional": [["Al", 0.969, 0.9723, 0.4139], ["Ga", 0.273, 0.2785, 0.3943], ["Al", 0.0215, 0.5274, 0.4047], ["Ga", 0.2163, 0.7465, 0.4051], ["Al", 0.5114, 0.0314, 0.4144], ["Ga", 0.7262, 0.228, 0.4102], ["Al", 0.4647, 0.4797, 0.4162], ["Ga", 0.7568, 0.7688, 0.4036], ["As", 0.1198, 0.3847, 0.3622], ["As", 0.3899, 0.1281, 0.3635], ["As", 0.1113, 0.8849, 0.3656], ["As", 0.3745, 0.6316, 0.3715], ["As", 0.619, 0.3805, 0.373], ["As", 0.8755, 0.1251, 0.3716], ["As", 0.6113, 0.8841, 0.3701], ["As", 0.8726, 0.6288, 0.3669], ["Al", 0.9961, 0.2476, 0.3268], ["Ga", 0.2518, 0.0029, 0.3263], ["Al", 0.9988, 0.7505, 0.3251], ["Ga", 0.2553, 0.5085, 0.3261], ["Al", 0.5101, 0.2576, 0.3256], ["Ga", 0.749, 0.0012, 0.3285], ["Al", 0.4976, 0.7512, 0.328], ["Ga", 0.7465, 0.4976, 0.3279], ["As", 0.1246, 0.125, 0.2855], ["As", 0.3754, 0.375, 0.2855], ["As", 0.1246, 0.625, 0.2855], ["As", 0.3754, 0.875, 0.2855], ["As", 0.6246, 0.125, 0.2855], ["As", 0.8754, 0.375, 0.2855], ["As", 0.6246, 0.625, 0.2855], ["As", 0.8754, 0.875, 0.2855], ["Al", 0.0, 0.0, 0.2447], ["Ga", 0.25, 0.25, 0.2447], ["Al", 0.0, 0.5, 0.2447], ["Ga", 0.25, 0.75, 0.2447], ["Al", 0.5, 0.0, 0.2447], ["Ga", 0.75, 0.25, 0.2447], ["Al", 0.5, 0.5, 0.2447], ["Ga", 0.75, 0.75, 0.2447], ["As", 0.1246, 0.375, 0.2039], ["As", 0.3754, 0.125, 0.2039], ["As", 0.1246, 0.875, 0.2039], ["As", 0.3754, 0.625, 0.2039], ["As", 0.6246, 0.375, 0.2039], ["As", 0.8754, 0.125, 0.2039], ["As", 0.6246, 0.875, 0.2039], ["As", 0.8754, 0.625, 0.2039], ["Al", 0.0, 0.25, 0.1631], ["Ga", 0.25, 0.0, 0.1631], ["Al", 0.0, 0.75, 0.1631], ["Ga", 0.25, 0.5, 0.1631], ["Al", 0.5, 0.25, 0.1631], ["Ga", 0.75, 0.0, 0.1631], ["Al", 0.5, 0.75, 0.1631], ["Ga", 0.75, 0.5, 0.1631], ["As", 0.1246, 0.125, 0.1224], ["As", 0.3754, 0.375, 0.1224], ["As", 0.1246, 0.625, 0.1224], ["As", 0.3754, 0.875, 0.1224], ["As", 0.6246, 0.125, 0.1224], ["As", 0.8754, 0.375, 0.1224], ["As", 0.6246, 0.625, 0.1224], ["As", 0.8754, 0.875, 0.1224], ["Al", 0.0042, 0.9951, 0.0807], ["Ga", 0.2507, 0.2496, 0.0838], ["Al", 0.0035, 0.4982, 0.0805], ["Ga", 0.2467, 0.7517, 0.0791], ["Al", 0.5059, 0.9941, 0.0815], ["Ga", 0.755, 0.2436, 0.0816], ["Al", 0.4972, 0.5, 0.0811], ["Ga", 0.755, 0.7457, 0.0817], ["As", 0.1269, 0.3661, 0.0421], ["As", 0.3802, 0.1274, 0.0442], ["As", 0.1219, 0.8736, 0.0365], ["As", 0.3716, 0.621, 0.0384], ["As", 0.6243, 0.3663, 0.0409], ["As", 0.8747, 0.1146, 0.0403], ["As", 0.6216, 0.8574, 0.0406], ["As", 0.8907, 0.632, 0.0371], ["Al", 0.0274, 0.2166, 0.0027], ["Ga", 0.24, 0.0268, 0.0027], ["Al", 0.9883, 0.7661, 0.9857], ["Ga", 0.2648, 0.4712, 0.0002], ["Al", 0.4696, 0.2711, 0.0023], ["Ga", 0.7633, 0.9687, 0.0029], ["Al", 0.5207, 0.7146, 0.9967], ["Ga", 0.7234, 0.5294, 0.0115], ["O", 0.4546, 0.752, 0.9536], ["O", 0.0074, 0.523, 0.6662], ["La", 0.6289, 0.5836, 0.5068], ["Nb", 0.0745, 0.5837, 0.9279], ["O", 0.166, 0.6478, 0.5976], ["Nb", 0.5478, 0.3039, 0.7365], ["Nb", 0.1963, 0.8058, 0.74], ["O", 0.0823, 0.9296, 0.5353], ["O", 0.8065, 0.7398, 0.8685], ["O", 0.7767, 0.1453, 0.5597], ["O", 0.2772, 0.9487, 0.7574], ["Nb", 0.0096, 0.0643, 0.7133], ["O", 0.7125, 0.3045, 0.7348], ["La", 0.2572, 0.0397, 0.5655], ["O", 0.2663, 0.8143, 0.6902], ["Nb", 0.1071, 0.82, 0.4967], ["La", 0.2796, 0.7968, 0.926], ["Nb", 0.2248, 0.0342, 0.455], ["O", 0.9749, 0.1031, 0.8262], ["O", 0.8972, 0.9513, 0.5876], ["O", 0.4996, 0.4618, 0.7419], ["O", 0.3426, 0.3882, 0.4267], ["O", 0.6971, 0.127, 0.8214], ["O", 0.169, 0.0371, 0.695], ["O", 0.9746, 0.7398, 0.6435], ["O", 0.6095, 0.1344, 0.4335], ["O", 0.4995, 0.2092, 0.9557], ["O", 0.7477, 0.7559, 0.5273], ["Nb", 0.4278, 0.3908, 0.5582], ["O", 0.1754, 0.6787, 0.5119], ["Nb", 0.0448, 0.0045, 0.8784], ["Nb", 0.2936, 0.952, 0.6577], ["Nb", 0.7855, 0.8368, 0.486], ["O", 0.1272, 0.3236, 0.8201], ["O", 0.7187, 0.7149, 0.4534], ["O", 0.0737, 0.403, 0.5123], ["O", 0.65, 0.0183, 0.967], ["O", 0.2744, 0.2426, 0.7083], ["La", 0.9419, 0.6714, 0.7123], ["Nb", 0.4039, 0.7814, 0.816], ["O", 0.2202, 0.8408, 0.4515], ["O", 0.5473, 0.3305, 0.7981], ["O", 0.1383, 0.9398, 0.6241], ["O", 0.9378, 0.2914, 0.9696], ["O", 0.6223, 0.4343, 0.92], ["O", 0.5015, 0.0287, 0.894], ["O", 0.239, 0.1049, 0.5001], ["Nb", 0.0277, 0.5732, 0.6119], ["O", 0.7343, 0.4977, 0.7956], ["O", 0.4766, 0.1561, 0.7501], ["O", 0.1083, 0.132, 0.7577], ["O", 0.1868, 0.0622, 0.8505], ["O", 0.3558, 0.983, 0.9629], ["Nb", 0.8122, 0.4367, 0.7545], ["O", 0.8483, 0.8876, 0.4265], ["O", 0.8807, 0.9676, 0.8965], ["O", 0.0602, 0.1425, 0.5746], ["O", 0.8091, 0.2653, 0.8952], ["La", 0.1018, 0.3714, 0.6934], ["Nb", 0.83, 0.825, 0.9185], ["O", 0.5701, 0.5247, 0.847], ["O", 0.1703, 0.4876, 0.9571], ["O", 0.9867, 0.4509, 0.9038], ["O", 0.7961, 0.2624, 0.459], ["O", 0.1666, 0.6449, 0.8918], ["O", 0.0398, 0.1665, 0.9], ["O", 0.6281, 0.9309, 0.4823], ["Nb", 0.3092, 0.1017, 0.7361], ["O", 0.1285, 0.6206, 0.4246], ["O", 0.204, 0.1603, 0.4242], ["O", 0.6271, 0.6137, 0.9809], ["O", 0.6774, 0.8162, 0.9273], ["O", 0.0499, 0.8671, 0.7338], ["Nb", 0.9842, 0.8953, 0.6289], ["Nb", 0.9495, 0.2932, 0.9167], ["O", 0.4993, 0.7527, 0.5202], ["O", 0.535, 0.3325, 0.5243], ["O", 0.1345, 0.1294, 0.9836], ["Nb", 0.5041, 0.0432, 0.9449], ["O", 0.2575, 0.2785, 0.5575], ["O", 0.8081, 0.4571, 0.508], ["O", 0.46, 0.9287, 0.8116], ["O", 0.2968, 0.1215, 0.6324], ["O", 0.3593, 0.8918, 0.614], ["O", 0.3038, 0.1679, 0.792], ["La", 0.3316, 0.686, 0.5621], ["O", 0.8745, 0.0661, 0.7499], ["O", 0.932, 0.9701, 0.6732], ["O", 0.9256, 0.6888, 0.9386], ["O", 0.3082, 0.8767, 0.5235], ["O", 0.1233, 0.7134, 0.9654], ["O", 0.0178, 0.8704, 0.8411], ["O", 0.4903, 0.5322, 0.5742], ["Nb", 0.9195, 0.7434, 0.8274], ["O", 0.8559, 0.2988, 0.7974], ["O", 0.5086, 0.54, 0.4587], ["La", 0.6506, 0.1404, 0.5041], ["O", 0.9552, 0.7787, 0.4855], ["O", 0.5065, 0.6802, 0.7897], ["La", 0.216, 0.4986, 0.4753], ["O", 0.4844, 0.033, 0.5338], ["La", 0.5676, 0.6436, 0.9061], ["O", 0.4865, 0.2838, 0.877], ["O", 0.982, 0.4386, 0.4436], ["Nb", 0.4736, 0.3741, 0.9218], ["O", 0.0589, 0.9923, 0.4549], ["La", 0.1462, 0.5281, 0.7977], ["Nb", 0.4642, 0.9042, 0.5024], ["O", 0.7817, 0.5485, 0.7187], ["Nb", 0.1451, 0.1693, 0.8104], ["O", 0.402, 0.5121, 0.9118], ["La", 0.6922, 0.3597, 0.8501], ["O", 0.1198, 0.9268, 0.9154], ["O", 0.3476, 0.4973, 0.809], ["O", 0.2533, 0.7477, 0.7936], ["O", 0.4078, 0.751, 0.8682], ["O", 0.3903, 0.3825, 0.9789], ["Nb", 0.0962, 0.3009, 0.5565], ["O", 0.3165, 0.4908, 0.531], ["O", 0.984, 0.206, 0.6918], ["O", 0.8755, 0.7423, 0.7777], ["O", 0.8431, 0.002, 0.5039], ["O", 0.1404, 0.6437, 0.7377], ["O", 0.9816, 0.4592, 0.7503], ["Nb", 0.8408, 0.1396, 0.7972], ["La", 0.4822, 0.1264, 0.8282], ["Nb", 0.9116, 0.0734, 0.5475], ["O", 0.4082, 0.9841, 0.4507], ["O", 0.2592, 0.3837, 0.649], ["O", 0.058, 0.4015, 0.5961], ["Nb", 0.5015, 0.5071, 0.7977], ["O", 0.9592, 0.2269, 0.5194], ["O", 0.4465, 0.298, 0.6051], ["O", 0.911, 0.6027, 0.5816], ["O", 0.4992, 0.2896, 0.6846], ["O", 0.8756, 0.8754, 0.9746], ["Nb", 0.3647, 0.265, 0.6509], ["O", 0.3968, 0.0254, 0.6941], ["O", 0.0029, 0.6084, 0.8331], ["Nb", 0.9087, 0.3607, 0.4852]]}, "definitions": "The barrier for holes is the channel's valence edge less the insulator's, and that for electrons is the insulator's conduction edge less the channel's. By our own rule, the glass's valence edge passes over one filled level for every 20 anions, which in oxides usually puts it 0.2 to 0.7 eV under the highest, and with nitrogen can put it further. Its conduction edge passes over up to as many empty levels that are spread over fewer than ten atoms.", "run_times": ["r²SCAN and HSE06 on the channel's crystal in our DFT code (8 atoms): 41 s on 16 vCPUs (AMD EPYC).", "melt, quench and vibrations of the glass with PET-MAD, 6 runs (96 atoms): 1,632 to 2,655 s each on 4 vCPUs (AMD EPYC).", "r²SCAN relaxation of the glass in our DFT code, 6 runs (96 atoms): 173 to 681 s each on 16 vCPUs (AMD EPYC, Intel Xeon).", "levels of the glass in our DFT code, once with HSE06 and twice with dielectric-dependent PBE0, 6 runs (96 atoms): 316 to 1,322 s each on 16 vCPUs (AMD EPYC, Intel Xeon).", "melt and quench of the insulator on the channel with PET-MAD, 10 runs (228 atoms): 443 to 1,061 s each on 16 vCPUs (AMD EPYC, Intel Xeon).", "r²SCAN relaxation of the stack in our DFT code, 10 runs (228 atoms): 332 to 730 s each on 16 vCPUs (Intel Xeon)."]}